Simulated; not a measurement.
{"formula": "Mg6IrGa2", "space_group": "P-62m", "property": "Mössbauer parameters", "of": {"nucleus": "193Ir"}, "method": {"name": "r²SCAN", "program": "dft", "known_error": "These runs use's own PAW data, which differ from the ground state's."}, "notes": ["Spin–orbit coupling is left out, which can move the gradients at and beside Ir. In our tests it moved some heavy elements' by next to nothing, and Bi's in Bi₂Se₃ by over half."], "values": {"sites": {"Ir": {"isomer_shift_mm_per_s": 0.13, "quadrupole_splitting_mm_per_s": -0.23, "Vzz_1e21_V_per_m2": -1.48, "asymmetry": 0, "Vzz_axis": "along c"}}}, "structure": {"cell": {"a": 7.807, "c": 3.187}, "sites": [["Mg", "3f", 0.3676, 0, 0], ["Mg", "3g", 0.7291, 0, 0.5], ["Ir", "1a", 0, 0, 0], ["Ga", "2d", "1/3", "2/3", 0.5]], "relaxed_in": "r²SCAN", "starting_structure": "a guess, made by putting other elements into a known structure and scaling its cell"}, "ground_state": {"method": "r²SCAN", "program": "dft", "energy_above_hull_meV_per_atom": 36, "magnetic_order": "none"}, "notes_on_the_results": {"notes": ["The parameters are for atoms at rest. Velocities are for the γ ray of 73 keV. The splitting has the sign of eQVzz, for the ground level's tabulated quadrupole moment Q of +751 mb (Stone, IAEA, INDC(NDS)-0833, 2021).", "At Ir, a coarser mesh of k-points changes the quadrupole splitting by 0.03 mm/s.", "By Löwdin's projections in the DFT code, Ir's d orbitals hold 8.77 electrons, and dxy + dx²−y² − (dxz + dyz)/2 − dz² is +0.15, with z along the axis of Vzz. These counts move charge from anions to cations, so they compare only between sites with like neighbours, and to about 0.03 electron. A positive imbalance makes Vzz more positive, but uneven p orbitals, which aren't counted, often outweigh it.", "The isomer shift is against Ir metal, from the density at the nucleus by a straight line that is fitted to the measured shifts of 7 sites. So few sites make the known error itself unsure, and five of them are complex ions, which we calculated in salts of our own choice."]}, "run_times": {"this_property": ["r²SCAN single point with electric field gradients (9 atoms, 3,146 k-points): 57 s on 4 vCPUs (Intel Xeon).", "r²SCAN single point with electric field gradients on a coarser k-mesh as a check (9 atoms, 1,280 k-points): 39 s on 4 vCPUs (Intel Xeon).", "r²SCAN single point (9 atoms, 784 k-points): 27 s on 4 vCPUs (AMD EPYC).", "Together these used 8.2 vCPU-minutes."]}}